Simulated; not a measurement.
{"material": "amorphous SiO₂/largely crystalline HfO₂ with an oxide layer of 75% La and 25% Nb", "family": "dipole layers between amorphous silica and largely crystalline hafnia", "design": {"dopant": "Nb", "codopant": "La", "share": 75}, "added_cations_1e14_per_cm2": {"La": 5.44, "Nb": 1.81}, "method": "Learned potentials made this structure. NEP89 quenched the two films, and PET-MAD relaxed them, and then, with every mass set to 25 u, melted the middle of the stack at 5000 K, held it at 3200 K for 4.5 ps, cooled it to 1400 K in 9 ps and then to 100 K, and relaxed it. r²SCAN at 500 eV (PAW, Γ point, dipole correction) then relaxed it for up to 12 steps, towards 0.12 eV/Å. Atoms tagged 0 stayed where the potentials put them, and those tagged 2 moved as one body. The undoped stacks' and crystalline oxides' values were calculated beforehand in the DFT code, with the same PAW files. A threshold shift is the vacuum step of a blank, which is the same stack with a layer of HfO₂, less this stack's.", "check_against_measurements": "This method missed its check: for six elements, differences between mean shifts were 0.32 V off, where 0.25 was allowed and predicting no change gives 0.44. That supports a large change's direction, and not its size. The other quantities are unchecked. No measured shift was compared for Nb.", "limits": "There is no silicon channel, gate metal or fixed charge, and the layer was put at the interface by hand. The potentials have no explicit long-range electrostatics. PET-MAD's energies favour large dipoles more than r²SCAN's do, so it probably exaggerates differences between layers. The slab's free faces can set its gap. The melt's height is fixed by an assumed volume for each oxide, which the added thickness mostly repeats.", "note": "This is one small glass. Its step scatters from glass to glass by 0.6 to 1.2 V, depending on the layer, so only the mean of many is a prediction. A state's shares are as the DFT code divides it among the atoms, and another division would give other shares.", "zero_of_the_shifts": "The blank only adds HfO₂ to HfO₂, which should shift nothing, yet its vacuum step lies 0.26 ± 0.05 V from that of the stack with no layer, for an unknown cause. So the zero of these shifts is unsure by about that much, and those from the blank were mostly more negative than the measured ones.", "threshold_shift_of_all_cells_V": {"mean": -0.548, "standard_error": 0.065, "cells": 128, "mean_from_the_stack_with_no_layer": -0.283}, "r2SCAN": {"vacuum_step_hafnia_less_silica_eV": -0.817, "slab_gap_eV": 3.802, "highest_filled_state_shares": {"O": 0.95, "Si": 0.0, "Hf": 0.04, "La": 0.0, "Nb": 0.0}, "lowest_empty_state_shares": {"O": 0.33, "Si": 0.0, "Hf": 0.02, "La": 0.07, "Nb": 0.58}, "threshold_shift_V": -0.806, "largest_force_left_eV_per_angstrom": 0.115, "dopants": {"La": {"effective_coordination_number": 4.94, "oxygen_bond_angstrom": 2.407, "share_of_its_oxygens_on_Si": 0.27, "share_of_its_oxygens_on_Hf": 0.5}, "Nb": {"effective_coordination_number": 5.67, "oxygen_bond_angstrom": 1.975, "share_of_its_oxygens_on_Si": 0.17, "share_of_its_oxygens_on_Hf": 0.5}}, "Si_O_Si_bridges": 45, "oxygens_on_one_Si": 6, "O_O_bonds": 0}, "structure_from_the_learned_potentials": {"cell_angstrom": [10.5, 10.5, 29.0], "elements": "O Si O Si O O O Si Si Si Si O O O O O O O Si O O O O O O O O Si Si O O O Si Si Si Si O O O O O Si O Si Si O O Si O O O Si Si Si O O Si O O O O O O O O O O Si Si O O Si O O O O Hf O Hf O Hf O O O O O O O Hf O O O O Hf O Hf Hf Hf Hf Hf O O O O O O O O Hf Hf O O O O O O O O Hf Hf O O Hf O Hf O O Hf O Hf O Hf O O Hf O Hf O Hf Hf O Hf O O O O O O La Nb La Nb O La O O O O La O O La O O O La", "tags": "1110001101110111100011001101110100101100111100011110000000010000010000011221121111111212211212212211222212111121112221121222222221121121221211221111111111111111111111", "positions_angstrom": [[1.421, 2.991, 16.425], [0.944, 5.342, 13.089], [6.081, 2.651, 9.396], [8.991, 2.382, 6.185], [5.299, 9.043, 7.084], [9.316, 6.219, 5.099], [2.146, 0.246, 13.125], [7.55, 0.729, 11.523], [4.609, 7.704, 7.667], [0.781, 5.272, 10.135], [5.172, 2.24, 10.728], [1.836, 0.146, 10.365], [9.418, 9.768, 7.446], [0.3, 9.236, 12.136], [6.896, 5.766, 9.69], [1.815, 6.57, 10.319], [4.329, 5.084, 9.389], [3.86, 3.095, 7.972], [1.38, 1.75, 6.544], [6.755, 5.609, 5.091], [1.405, 4.358, 14.256], [4.857, 7.618, 9.264], [10.026, 8.776, 5.098], [5.055, 3.831, 5.832], [5.184, 3.356, 11.904], [8.211, 1.457, 10.168], [8.08, 2.36, 7.539], [2.87, 7.034, 11.499], [8.561, 6.592, 13.099], [8.987, 7.298, 11.692], [10.437, 7.407, 7.297], [7.547, 5.365, 13.142], [5.292, 5.45, 5.765], [2.692, 6.386, 6.116], [2.74, 1.004, 9.306], [8.342, 5.941, 8.725], [4.49, 6.445, 11.456], [9.787, 5.518, 9.459], [0.071, 2.704, 6.457], [8.96, 0.892, 5.48], [1.765, 4.222, 9.38], [1.81, 9.898, 11.822], [10.1, 6.125, 13.68], [9.502, 8.787, 11.249], [9.948, 10.167, 5.948], [8.339, 5.241, 7.284], [8.464, 3.611, 5.266], [7.298, 1.708, 8.829], [8.202, 9.723, 11.385], [2.862, 8.624, 11.654], [3.95, 3.342, 15.117], [4.161, 2.634, 6.45], [5.199, 0.071, 7.599], [8.218, 5.172, 5.665], [0.951, 0.298, 5.946], [2.693, 2.35, 5.778], [10.4, 7.28, 5.666], [2.547, 5.174, 7.209], [3.906, 0.121, 8.577], [10.162, 8.711, 9.758], [8.208, 7.57, 8.565], [5.4, 6.366, 7.132], [3.919, 6.022, 5.082], [6.625, 0.3, 8.307], [1.715, 1.569, 8.107], [3.605, 1.993, 10.297], [4.995, 1.237, 6.473], [9.597, 8.398, 8.296], [3.162, 4.442, 8.537], [3.12, 7.67, 7.01], [1.366, 6.71, 5.264], [5.321, 6.209, 9.951], [1.342, 6.008, 16.413], [1.94, 9.738, 23.914], [1.941, 6.241, 23.918], [0.26, 4.47, 18.326], [4.212, 4.461, 19.76], [1.938, 2.738, 23.914], [6.814, 9.799, 18.625], [0.262, 6.276, 20.2], [4.175, 1.044, 19.725], [3.002, 9.752, 19.888], [0.253, 2.721, 20.22], [6.476, 6.675, 16.43], [2.916, 4.562, 17.902], [4.345, 4.491, 21.905], [5.548, 1.02, 18.216], [9.595, 4.496, 21.904], [3.091, 7.989, 23.49], [9.275, 6.597, 16.244], [0.278, 9.72, 20.19], [9.598, 7.988, 21.905], [2.861, 7.892, 18.118], [3.087, 0.989, 23.487], [6.866, 0.991, 22.101], [1.526, 6.274, 18.506], [0.505, 9.739, 22.385], [5.756, 6.24, 22.389], [4.073, 7.963, 19.834], [9.424, 8.005, 19.769], [9.592, 0.995, 21.902], [1.62, 4.491, 22.1], [9.631, 9.743, 23.853], [9.629, 2.743, 23.854], [5.504, 6.233, 20.213], [9.633, 6.24, 23.86], [5.61, 4.466, 18.294], [8.018, 8.018, 18.184], [1.592, 9.785, 18.416], [9.352, 4.51, 19.815], [6.87, 4.492, 22.099], [2.977, 6.158, 19.957], [2.816, 1.042, 18.084], [0.306, 0.976, 18.283], [4.341, 0.99, 21.904], [7.192, 6.24, 23.918], [4.382, 9.741, 23.862], [7.318, 2.775, 16.3], [6.876, 2.727, 18.303], [8.337, 0.991, 23.486], [5.503, 9.807, 20.244], [4.382, 6.238, 23.858], [8.341, 7.99, 23.489], [1.625, 7.99, 22.099], [3.088, 4.488, 23.489], [7.189, 2.742, 23.916], [6.872, 7.989, 22.1], [5.752, 2.742, 22.388], [7.191, 9.739, 23.915], [9.395, 0.974, 19.765], [8.041, 0.898, 18.196], [5.753, 9.739, 22.389], [8.244, 2.771, 19.858], [8.142, 4.607, 18.071], [0.502, 2.741, 22.385], [2.986, 2.81, 19.897], [8.339, 4.491, 23.488], [1.616, 0.99, 22.098], [1.518, 2.657, 18.483], [0.504, 6.241, 22.389], [5.501, 2.727, 20.213], [6.76, 6.213, 18.502], [4.347, 7.996, 21.907], [4.379, 2.74, 23.857], [5.449, 8.047, 18.383], [8.254, 9.711, 20.07], [7.976, 7.747, 14.09], [1.986, 9.582, 16.328], [4.448, 8.319, 16.229], [2.735, 4.58, 15.899], [0.575, 8.04, 15.396], [7.957, 7.952, 16.044], [0.524, 4.724, 11.654], [9.608, 4.369, 16.211], [2.193, 6.402, 12.864], [4.657, 10.471, 15.168], [8.228, 6.26, 19.983], [9.294, 9.296, 15.891], [6.847, 0.87, 15.135], [6.649, 9.402, 16.483], [7.769, 1.219, 13.034], [2.726, 1.094, 15.186], [0.331, 8.017, 18.219], [5.914, 0.853, 11.25], [3.818, 5.999, 15.239], [5.346, 4.762, 13.575]]}, "structure_after_r2SCAN": {"cell_angstrom": [10.5, 10.5, 29.0], "elements": "O Si O Si O O O Si Si Si Si O O O O O O O Si O O O O O O O O Si Si O O O Si Si Si Si O O O O O Si O Si Si O O Si O O O Si Si Si O O Si O O O O O O O O O O Si Si O O Si O O O O Hf O Hf O Hf O O O O O O O Hf O O O O Hf O Hf Hf Hf Hf Hf O O O O O O O O Hf Hf O O O O O O O O Hf Hf O O Hf O Hf O O Hf O Hf O Hf O O Hf O Hf O Hf Hf O Hf O O O O O O La Nb La Nb O La O O O O La O O La O O O La", "tags": "1110001101110111100011001101110100101100111100011110000000010000010000011221121111111212211212212211222212111121112221121222222221121121221211221111111111111111111111", "positions_angstrom": [[1.843, 3.177, 16.166], [1.135, 5.416, 12.967], [6.141, 2.65, 9.379], [8.991, 2.382, 6.185], [5.299, 9.043, 7.084], [9.316, 6.219, 5.099], [2.31, 0.074, 13.124], [7.708, 0.739, 11.444], [4.609, 7.704, 7.667], [0.822, 5.294, 10.057], [5.268, 2.229, 10.725], [1.835, 0.25, 10.37], [9.418, 9.768, 7.446], [0.436, 9.2, 12.095], [6.92, 5.75, 9.679], [1.91, 6.565, 10.19], [4.348, 5.084, 9.357], [3.86, 3.095, 7.972], [1.38, 1.75, 6.544], [6.755, 5.609, 5.091], [1.748, 4.415, 14.033], [4.885, 7.615, 9.249], [10.026, 8.776, 5.098], [5.055, 3.831, 5.832], [5.294, 3.361, 11.857], [8.324, 1.411, 10.06], [8.08, 2.36, 7.539], [2.964, 7.087, 11.354], [8.801, 6.546, 12.966], [9.206, 7.254, 11.56], [10.437, 7.407, 7.297], [7.909, 5.244, 12.948], [5.292, 5.45, 5.765], [2.692, 6.386, 6.116], [2.773, 1.048, 9.3], [8.342, 5.941, 8.725], [4.55, 6.455, 11.404], [9.819, 5.528, 9.407], [0.071, 2.704, 6.457], [8.96, 0.892, 5.48], [1.769, 4.181, 9.347], [1.923, 9.89, 11.748], [10.297, 6.112, 13.627], [9.627, 8.784, 11.208], [9.948, 10.167, 5.948], [8.339, 5.241, 7.284], [8.464, 3.611, 5.266], [7.329, 1.689, 8.806], [8.32, 9.705, 11.373], [2.999, 8.683, 11.398], [4.354, 3.472, 14.943], [4.161, 2.634, 6.45], [5.199, 0.071, 7.599], [8.218, 5.172, 5.665], [0.951, 0.298, 5.946], [2.693, 2.35, 5.778], [10.4, 7.28, 5.666], [2.547, 5.174, 7.209], [3.906, 0.121, 8.577], [10.246, 8.746, 9.705], [8.208, 7.57, 8.565], [5.4, 6.366, 7.132], [3.919, 6.022, 5.082], [6.625, 0.3, 8.307], [1.715, 1.569, 8.107], [3.695, 1.979, 10.302], [4.995, 1.237, 6.473], [9.597, 8.398, 8.296], [3.162, 4.442, 8.537], [3.12, 7.67, 7.01], [1.366, 6.71, 5.264], [5.351, 6.196, 9.919], [1.847, 6.268, 16.072], [2.499, 9.968, 23.589], [2.5, 6.47, 23.594], [0.764, 4.704, 18.017], [4.726, 4.682, 19.448], [2.498, 2.967, 23.59], [7.331, 10.014, 18.332], [0.798, 6.506, 19.88], [4.713, 1.266, 19.392], [3.547, 9.976, 19.573], [0.792, 2.945, 19.907], [6.931, 6.846, 16.175], [3.39, 4.765, 17.591], [4.904, 4.72, 21.58], [6.074, 1.256, 17.871], [10.154, 4.725, 21.579], [3.65, 8.218, 23.165], [9.774, 6.839, 16.034], [0.823, 9.945, 19.881], [10.158, 8.218, 21.58], [3.371, 8.117, 17.815], [3.647, 1.218, 23.162], [7.425, 1.22, 21.776], [2.022, 6.514, 18.173], [1.064, 9.968, 22.06], [6.315, 6.469, 22.064], [4.582, 8.17, 19.527], [9.95, 8.23, 19.459], [10.151, 1.224, 21.577], [2.179, 4.72, 21.775], [10.19, 9.972, 23.528], [10.188, 2.972, 23.53], [6.025, 6.446, 19.91], [10.192, 6.47, 23.536], [6.104, 4.688, 17.977], [8.529, 8.249, 17.892], [2.112, 9.992, 18.127], [9.882, 4.755, 19.508], [7.429, 4.721, 21.774], [3.494, 6.368, 19.624], [3.327, 1.259, 17.764], [0.816, 1.184, 17.97], [4.9, 1.219, 21.58], [7.751, 6.469, 23.593], [4.941, 9.97, 23.538], [7.915, 3.043, 16.014], [7.406, 2.97, 18.032], [8.896, 1.22, 23.162], [6.044, 10.059, 19.93], [4.941, 6.467, 23.533], [8.9, 8.219, 23.164], [2.184, 8.219, 21.774], [3.647, 4.717, 23.164], [7.748, 2.972, 23.591], [7.431, 8.218, 21.776], [6.311, 2.971, 22.064], [7.75, 9.968, 23.59], [9.919, 1.19, 19.447], [8.556, 1.116, 17.878], [6.312, 9.968, 22.065], [8.792, 2.99, 19.547], [8.631, 4.833, 17.812], [1.062, 2.97, 22.061], [3.529, 3.023, 19.584], [8.898, 4.72, 23.163], [2.176, 1.219, 21.773], [2.024, 2.872, 18.204], [1.064, 6.47, 22.064], [6.054, 2.949, 19.884], [7.263, 6.429, 18.221], [4.906, 8.225, 21.583], [4.938, 2.969, 23.532], [5.962, 8.263, 18.11], [8.792, 9.936, 19.762], [8.141, 7.706, 13.876], [2.423, 9.773, 16.044], [4.948, 8.478, 15.92], [3.117, 4.762, 15.635], [1.053, 8.345, 14.948], [8.438, 8.11, 15.785], [0.637, 4.771, 11.583], [10.038, 4.529, 15.906], [2.221, 6.629, 12.747], [5.096, 10.627, 14.948], [8.758, 6.499, 19.691], [9.652, 9.496, 15.293], [7.328, 1.042, 14.995], [7.124, 9.573, 16.236], [8.073, 1.359, 12.863], [3.168, 1.263, 14.96], [0.833, 8.251, 17.911], [6.059, 0.858, 11.238], [4.255, 6.122, 14.885], [5.744, 4.801, 13.498]]}, "run_times": ["melt and quench of 2 cells with the learned potential PET-MAD, 64 runs (166 atoms): 2,450 to 6,468 s each on 4 vCPUs (AMD EPYC, Intel Xeon).", "r²SCAN relaxation, 128 runs (166 atoms): 124 to 1,191 s each on 16 vCPUs (AMD EPYC, Intel Xeon).", "HSE06 single point, 4 runs (166 atoms): 526 to 824 s each on 16 vCPUs (AMD EPYC, Intel Xeon)."]}